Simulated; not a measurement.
{"formula": "Mn6Ga2C", "space_group": "P4/mmm", "property": "orbital make-up of the electronic states", "method": {"name": "r²SCAN, with Löwdin's projections of the states", "program": "our DFT code", "known_error": "In our tests on 61 crystals, our DFT code and VASP agreed within 0.05 eV on a centre and 1 point on a share nine times in ten, but another choice of orbitals often changes a share by 10 to 60% of itself, and typically moves a centre by 0.1 eV, or by 0.3 for an early metal's d and 0.7 for a metal's p."}, "notes": ["Our DFT code projects the states on free atoms' orbitals, made orthogonal by Löwdin's method, and our own script averages over energy, so counts and shares are approximate.", "A shell's centre is the mean energy of the middle 80% of its filled states, over all its element's atoms, and its marks are the means around their 10% and 90% points. Its count includes its share of the bonds, so a formally empty shell has one too.", "Energies are from the Fermi level, and states are counted down to −12 eV, or −17 for Ga 4s, Ga 4p and C 2p. A shell may have gaps between its marks, so its centre is a mean and needn't be a level. Weight in a distant band can pull a mark far out, and the centre too.", "Densities of states are of both spins, and are converged to about 5%, except beside narrow peaks and in dips. Those at the Fermi level are averaged over about 0.1 eV, so beside a steep edge they take in its tail.", "The rest of the states lies in shells that aren't named, such as most elements' outer s, or in no orbital, as between the atoms. Most metals' empty p shells aren't projected on, so their neighbours' counts and shares take in part of that weight.", "The remaining notes are on the crystal's structure and ground state.", "r²SCAN can give a metal moments that are too large, or that the real one lacks, and can choose the wrong order.", "r²SCAN's large moments on Mn made several metals' volumes over 5% too large in our tests."], "structure": {"cell": {"a": 3.966, "c": 7.592}, "sites": [["Mn", "2e", 0, 0.5, 0.5], ["Mn", "2f", 0, 0.5, 0], ["Mn", "2g", 0, 0, 0.2581], ["Ga", "2h", 0.5, 0.5, 0.248], ["C", "1a", 0, 0, 0]], "relaxed_in": "r²SCAN", "starting_structure": "a calculated one, made by putting other elements into a structure from the Materials Project or the Crystallography Open Database and relaxing it with the learned potential PET-OMat"}, "values": {"filled_shells": {"Mn 3d": {"electrons_per_atom": 5.6, "centre_eV": -2.99, "lower_mark_eV": -4.9, "upper_mark_eV": -0.9}, "Ga 4s": {"electrons_per_atom": 1.4, "centre_eV": -7.25, "lower_mark_eV": -8.8, "upper_mark_eV": -2.9}, "Ga 4p": {"electrons_per_atom": 2.8, "centre_eV": -3.31, "lower_mark_eV": -6.4, "upper_mark_eV": -0.9}, "C 2p": {"electrons_per_atom": 3.5, "centre_eV": -5.08, "lower_mark_eV": -7.0, "upper_mark_eV": -2.3}}, "states_at_the_fermi_level_per_eV_per_atom": 0.5, "mean_states_per_eV_per_atom_in_ranges_from_the_fermi_level": {"−1.5 to 0 eV": 0.56, "−0.3 to 0 eV": 0.68, "0 to 0.3 eV": 0.38, "0 to 1.5 eV": 0.7}, "shares_at_the_fermi_level_percent": {"Mn 3d": 74, "Ga 4p": 10, "C 2p": 5, "Ga 4s": 1, "the rest": 10}, "states_at_the_fermi_level_per_eV_per_atom_of_its_element": {"Mn 3d": 0.56, "Ga 4s": 0.033, "Ga 4p": 0.22, "C 2p": 0.2}}, "ground_state": {"method": "r²SCAN", "program": "our DFT code", "energy_above_hull_meV_per_atom": 1, "magnetic_order": "ferrimagnetic"}, "notes_on_the_results": {"notes": ["Within 1.5 eV of the Fermi level the density of states, per eV and atom and averaged over about 0.1 eV, is highest (1.19) at +1.10 eV. Within 1.5 eV of the Fermi level it is lowest (0.34) at +0.25 eV."]}, "run_times": {"this_property": ["Our DFT code, r²SCAN single point with density of states (9 atoms, 405 k-points, 2,601-point k-mesh for the density of states, spin-polarised): 27 s on 16 vCPUs (AMD EPYC)."]}}